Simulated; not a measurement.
{"fragment": "CH3CCH", "formula": "C3H4", "face": "Ti₅Si₃(0001)", "about": "Part of a network of reactions for the thermal atomic layer deposition of Ti5Si3 on itself. The slab was cut from the crystal at rev-vdW-DF2's lattice (a = 7.444, c = 5.105 Å), and is 7.7 Å thick, with its lowest 53% of atoms held and Si and Ti outermost. In rev-vdW-DF2 it had the lowest surface energy of 13 endings of 3 low-index faces that aren't polar, each in its smallest cell, at chemical potentials midway between those of the film's equilibria with its two neighbouring solids. It's a magnet in rev-vdW-DF2, with up to 0.3 μB on an atom, and the learned potentials that proposed its structures take no spin. In rev-vdW-DF2's tests of this slab with Cl, CO and an adatom, a finer k-mesh than the energies' moved an energy of adsorption by up to 0.005 eV (0.2%), and more held layers by 0.08 eV (3.8%), where the percentages are of those energies' mean size. The moments lie in the slab's held underside, and the calculated crystal has none. They vary by a few μB a cell with the method and the k-mesh, at little cost in energy. r²SCAN+rVV10 would make the clean slab a stronger magnet, and 10 meV an atom lower than without spin, but that state isn't used.", "method": "Plane-wave PAW DFT. rev-vdW-DF2 made the structures and vibrations, from starts that learned potentials proposed, and r²SCAN+rVV10, optB88-vdW and RPBE are single points on those structures. optB88-vdW is close kin to rev-vdW-DF2, so their agreement shows little, and RPBE has no dispersion, so it binds large fragments too weakly. A star marks what is adsorbed. Each fragment is alone in its cell on a clean face, where a film that grows is crowded and rough. Energies are electronic, with no zero-point energy unless they say so. The slab is Ti54Si36, with its lowest 48 atoms held, in a cell of 1.44 nm² by 25 Å, with a dipole correction. Its k-mesh is 2×2 shifted for structures and 3×3 shifted for energies, which are extrapolated from a Gaussian smearing of 0.2 eV. Each energy had a search for lower electronic states. rev-vdW-DF2's also tested for a magnet, and the other methods have spin only where it found one. Free molecules and solids were relaxed in rev-vdW-DF2 too, in cells and meshes of their own, and each method has one cutoff for them and the slab. Atoms count as bonded within 1.22 times the sum of their covalent radii plus 0.1 Å, and hollows of different stacking aren't told apart. Wavenumbers are with the slab held still, so by the reduced mass the stretch of a bond to one of its atoms is too low, by up to about half where that atom is much the lighter.", "search": "The learned potential PET-MAD relaxed 112 starts, which were made by docking it at random sites. It then tried 64 changes to the lowest. Another learned potential relaxed 144 more starts. DFT relaxed 2 of the proposed structures.", "known_errors": ["Against 9 binding energies of H, O and small molecules on Ru, Rh and Ir, derived from measurements, the mean absolute error was 0.33 eV (29% of the mean size) in rev-vdW-DF2, 0.49 (43%) in r²SCAN+rVV10, 0.33 (29%) in optB88-vdW and 0.29 (25%) in RPBE. In rev-vdW-DF2, all of them were too strong. RPBE's error is mostly that of NH₃ and two alkanes, which it binds too weakly or not at all. In rev-vdW-DF2, 7 differences between them of over 0.2 eV (0.61 on average) were 25% off, and 100% had the right sign. So rev-vdW-DF2 missed our pass mark (0.2 eV and 25%, with differences under 50% off and 85% right in sign). Trends between faces are barely tested. No measured case had a halogen, a precursor or a large ligand, or was on Mo or a compound.", "A random 75 early fragments were searched again, about three times as hard and from another seed. In rev-vdW-DF2 that found a state over 0.1 eV lower (3% of a mean formation energy) in 6 of them, by at most 0.8 eV. The larger ones among them had had about 50 to 65 starts on PET-MAD, where later ones have 112."], "first_starts_that_became_something_else_on_PET-MAD": {"CH3CC* + H*": 3, "CH2CCH* + H*": 3}, "adsorption_energy_eV": {"reaction": "CH3CCH(g) → CH3CCH*", "rev-vdW-DF2": -4.32, "r²SCAN+rVV10": -4.57, "optB88-vdW": -4.18, "RPBE": -3.19, "range": "1.38 eV, 34% of their mean size (0.39 eV without RPBE)", "signs": "agree"}, "formation_energy_eV": {"reaction": "3 CH4(g) → CH3CCH* + 4 H2(g)", "rev-vdW-DF2": 0.51, "r²SCAN+rVV10": 0.74, "optB88-vdW": 0.59, "RPBE": 1.78, "range": "1.27 eV, 140% of their mean size (0.23 eV without RPBE)", "signs": "agree"}, "desorption": {"about": "Whole, by detailed balance with an ideal gas, assuming that every collision sticks with no barrier, on 15 sites a nm². It may react sooner. The adsorbate's atoms vibrate harmonically on a rigid slab, with imaginary modes and those under 50 cm⁻¹ raised to that, which understates the entropy of what is loosely bound.", "°C": [200, 300, 400], "rev-vdW-DF2_zero_point_change_on_adsorbing_eV": 0.06, "free_energy_of_adsorption_at_10_Pa_eV": {"rev-vdW-DF2": [-2.95, -2.67, -2.39], "r²SCAN+rVV10": [-3.2, -2.91, -2.63], "optB88-vdW": [-2.81, -2.53, -2.25], "RPBE": [-1.81, -1.53, -1.25]}, "log10_rate_constant_per_s": {"rev-vdW-DF2": [-27.3, -19.4, -13.8], "r²SCAN+rVV10": [-29.9, -21.6, -15.7], "optB88-vdW": [-25.8, -18.1, -12.8], "RPBE": [-15.2, -9.4, -5.3], "range": [14.7, 12.2, 10.4], "range_without_RPBE": [4.1, 3.5, 2.9]}}, "in_rev-vdW-DF2": {"bonded": "C to 1 Si and 2 Ti; C to 3 Ti; C to 1 Ti", "bonds_to_the_slab_Å": {"C1–Si(s)": [1.95], "C1–Ti(s)": [2.25, 2.26], "C3–Ti(s)": [2.09, 2.24, 2.24], "C4–Ti(s)": [2.53]}, "own_bonds_Å": {"C1–H2": 1.1, "C1–C3": 1.42, "C3–C4": 1.52, "C4–H5": 1.1, "C4–H6": 1.13, "C4–H7": 1.1}, "bader_charge_e": -1.66, "bader_charges_e": {"C1": -0.98, "H2": 0.05, "C3": -0.73, "C4": -0.01, "H5": 0.03, "H6": -0.05, "H7": 0.03}, "work_function_eV": {"clean": 4.54, "with_it": 4.21}, "d_band_centre_of_the_bonded_atoms_when_clean_eV": 0.95, "moment_of_the_cell_μB": {"clean": 2.07, "with_it": 1.3}, "largest_move_of_a_slab_atom_Å": 0.24, "wavenumbers_cm-1": "162 225 280 322 328 402 422 603 742 890 972 1013 1141 1260 1353 1380 1473 2692 2945 2969 2999", "poses_and_their_eV_above_it_on_the_structures_mesh": [["C to 1 Si and 2 Ti; C to 3 Ti; C to 1 Ti", 0.0], ["C to 3 Ti; C to 1 Si and 2 Ti", 0.13]], "structure_Å": "C1 0.00 0.00 1.31; H2 0.00 0.40 2.34; C3 0.00 -1.40 1.10; C4 -0.01 -2.39 2.26; H5 0.89 -2.28 2.89; H6 0.00 -3.47 1.94; H7 -0.91 -2.28 2.88; Ti(s) -1.63 -0.52 -0.16; Ti(s) 1.63 -0.52 -0.16; Si(s) 0.00 1.44 -0.01; Ti(s) 0.00 -3.06 -0.18"}, "doubts": ["Some of these results are doubtful; see the notes after them."], "notes_on_the_results": {"doubts": ["It has no spin in r²SCAN+rVV10, which would make the slab a stronger magnet. Its energy includes rev-vdW-DF2's change with spin less the clean slab's, of -0.01 eV.", "It had the program's warning on its electronic state: unconfirmed state."]}, "run_times": ["a search for a fragment's poses with the learned potential PET-MAD (97 atoms): 584 s on 16 vCPUs (AMD EPYC).", "relaxations with a learned potential, and not DFT (97 atoms): 20 s on one shared H100.", "rev-vdW-DF2 relaxation of a slab, 3 runs (90 to 97 atoms): 360 to 561 s each on 16 vCPUs (AMD EPYC).", "rev-vdW-DF2 single point on a slab, with a search for lower electronic states, 5 runs (90 to 97 atoms): 38 to 9,352 s each on 16 vCPUs (AMD EPYC, Intel Xeon).", "r²SCAN+rVV10 single point on a slab, with a search for lower electronic states, 2 runs (90 to 97 atoms): 230 to 334 s each on 16 vCPUs (AMD EPYC, Intel Xeon).", "optB88-vdW single point on a slab, with a search for lower electronic states, 2 runs (90 to 97 atoms): 889 to 1,251 s each on 16 vCPUs (AMD EPYC).", "RPBE single point on a slab, with a search for lower electronic states, 2 runs (90 to 97 atoms): 1,175 to 4,343 s each on 16 vCPUs (AMD EPYC, Intel Xeon).", "rev-vdW-DF2 force constants of an adsorbate by finite differences in the DFT code, 2 runs (97 atoms): 858 to 877 s each on 16 vCPUs (AMD EPYC)."]}